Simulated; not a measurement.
{"series": "recombinative desorption, as the face changes (reaction: I* + H* → HI(g); crystal: Ge; cover of the other sites: none; site's atoms: Ge and Sn)", "what_changes": "the face", "about": "These values are gathered from the members' own records, and the series may have further members that aren't given here. A pair of members is compared in the methods that have both. The methods disagree on it if two put it in opposite orders, each by more than any stated margin, and it's otherwise too close to tell if one is within that margin. Signs are counted likewise. A percentage is null where the mean size is within the margin. Agreement between methods doesn't show that they're right.", "quantities": [{"quantity": "the barrier from the lowest earlier minimum on the surface to the saddle, in eV", "methods_and_checks": ["Plane-wave PAW DFT on slabs in the DFT code, with no zero-point terms. A learned potential proposed the structures, r²SCAN+rVV10 converged them, and any other method is a single point on those. This sort of step missed our check against measurements. Against 6 measured barriers to the desorption of H₂ from Si, Ge and diamond, and of HCl and HBr from Ge, with zero-point terms added and the lowest of our mechanisms for each, r²SCAN+rVV10 was off by 0.33 eV on average (15% of their mean size), and too high in 4. On the same structures the error was 0.34 eV (15%) in HSE06-D3(BJ), 0.43 eV (19%) in rev-vdW-DF2, 0.49 eV (21%) in RPBE. Of 8 differences over 0.3 eV between those cases, r²SCAN+rVV10 had the right sign in 8, and was off by 0.63 eV (39%) on average. Most of the references rest on desorption peaks with an assumed prefactor, and are uncertain by about 15%. The largest misses, on diamond, are each for one mechanism. RPBE has no dispersion term, so can put a state that dispersion binds, as it does a large adsorbed molecule, far too high. The methods' agreement is therefore also counted without it."], "members": [{"member": "(001)-2×1, at the two atoms of one dimer (Ge–I and Sn–H)", "r²SCAN+rVV10": 1.41, "HSE06-D3(BJ)": 1.41, "rev-vdW-DF2": 1.15, "RPBE": 1.15}, {"member": "(111)-2×2 with adatoms, at an adatom and the nearest rest atom (Ge–I and Sn–H)", "note": "Its own record lists a doubt. Its saddle is very loose, or another motion's.", "r²SCAN+rVV10": 1.03, "HSE06-D3(BJ)": 1.07, "rev-vdW-DF2": 0.74, "RPBE": 0.83}], "agreement": {"margin": 0.03, "all methods but RPBE": {"on_each_member's_sign": {"agree": 2, "disagree": 0}, "on_each_pair's_order": {"agree": 1, "disagree": 0}}, "all methods": {"on_each_member's_sign": {"agree": 2, "disagree": 0}, "on_each_pair's_order": {"agree": 1, "disagree": 0}}, "HSE06-D3(BJ) against r²SCAN+rVV10": {"on_each_member's_sign": {"agree": 2, "disagree": 0}, "on_each_pair's_order": {"agree": 1, "disagree": 0}, "mean_difference": 0.02, "mean_absolute_difference_as_percent_of_the_mean_size": 1.6, "mean_absolute_difference_in_changes_between_members_as_percent_of_their_mean_size": 10.5}, "rev-vdW-DF2 against r²SCAN+rVV10": {"on_each_member's_sign": {"agree": 2, "disagree": 0}, "on_each_pair's_order": {"agree": 1, "disagree": 0}, "mean_difference": -0.275, "mean_absolute_difference_as_percent_of_the_mean_size": 22.5, "mean_absolute_difference_in_changes_between_members_as_percent_of_their_mean_size": 7.9}, "RPBE against r²SCAN+rVV10": {"on_each_member's_sign": {"agree": 2, "disagree": 0}, "on_each_pair's_order": {"agree": 1, "disagree": 0}, "mean_difference": -0.23, "mean_absolute_difference_as_percent_of_the_mean_size": 18.9, "mean_absolute_difference_in_changes_between_members_as_percent_of_their_mean_size": 15.8}}}, {"quantity": "the largest rise on the whole way from the reactants to the products, any desorption included, in eV", "methods_and_checks": ["Plane-wave PAW DFT on slabs in the DFT code, with no zero-point terms. A learned potential proposed the structures, r²SCAN+rVV10 converged them, and any other method is a single point on those. This sort of step missed our check against measurements. Against 6 measured barriers to the desorption of H₂ from Si, Ge and diamond, and of HCl and HBr from Ge, with zero-point terms added and the lowest of our mechanisms for each, r²SCAN+rVV10 was off by 0.33 eV on average (15% of their mean size), and too high in 4. On the same structures the error was 0.34 eV (15%) in HSE06-D3(BJ), 0.43 eV (19%) in rev-vdW-DF2, 0.49 eV (21%) in RPBE. Of 8 differences over 0.3 eV between those cases, r²SCAN+rVV10 had the right sign in 8, and was off by 0.63 eV (39%) on average. Most of the references rest on desorption peaks with an assumed prefactor, and are uncertain by about 15%. The largest misses, on diamond, are each for one mechanism. RPBE has no dispersion term, so can put a state that dispersion binds, as it does a large adsorbed molecule, far too high. The methods' agreement is therefore also counted without it."], "members": [{"member": "(001)-2×1, at the two atoms of one dimer (Ge–I and Sn–H)", "r²SCAN+rVV10": 1.9, "HSE06-D3(BJ)": 1.98, "rev-vdW-DF2": 1.54, "RPBE": 1.15}, {"member": "(111)-2×2 with adatoms, at an adatom and the nearest rest atom (Ge–I and Sn–H)", "note": "Its own record lists a doubt.", "r²SCAN+rVV10": 1.33, "HSE06-D3(BJ)": 1.45, "rev-vdW-DF2": 1.01, "RPBE": 0.89}], "agreement": {"margin": 0.03, "all methods but RPBE": {"on_each_member's_sign": {"agree": 2, "disagree": 0}, "on_each_pair's_order": {"agree": 1, "disagree": 0}}, "all methods": {"on_each_member's_sign": {"agree": 2, "disagree": 0}, "on_each_pair's_order": {"agree": 1, "disagree": 0}}, "HSE06-D3(BJ) against r²SCAN+rVV10": {"on_each_member's_sign": {"agree": 2, "disagree": 0}, "on_each_pair's_order": {"agree": 1, "disagree": 0}, "mean_difference": 0.1, "mean_absolute_difference_as_percent_of_the_mean_size": 6.2, "mean_absolute_difference_in_changes_between_members_as_percent_of_their_mean_size": 7.0}, "rev-vdW-DF2 against r²SCAN+rVV10": {"on_each_member's_sign": {"agree": 2, "disagree": 0}, "on_each_pair's_order": {"agree": 1, "disagree": 0}, "mean_difference": -0.34, "mean_absolute_difference_as_percent_of_the_mean_size": 21.1, "mean_absolute_difference_in_changes_between_members_as_percent_of_their_mean_size": 7.0}, "RPBE against r²SCAN+rVV10": {"on_each_member's_sign": {"agree": 2, "disagree": 0}, "on_each_pair's_order": {"agree": 1, "disagree": 0}, "mean_difference": -0.595, "mean_absolute_difference_as_percent_of_the_mean_size": 36.8, "mean_absolute_difference_in_changes_between_members_as_percent_of_their_mean_size": 54.4}}}, {"quantity": "the reaction energy, in eV", "methods_and_checks": ["Plane-wave PAW DFT on slabs in the DFT code, with no zero-point terms. A learned potential proposed the structures, r²SCAN+rVV10 converged them, and any other method is a single point on those. This sort of step missed our check against measurements. Against 6 measured barriers to the desorption of H₂ from Si, Ge and diamond, and of HCl and HBr from Ge, with zero-point terms added and the lowest of our mechanisms for each, r²SCAN+rVV10 was off by 0.33 eV on average (15% of their mean size), and too high in 4. On the same structures the error was 0.34 eV (15%) in HSE06-D3(BJ), 0.43 eV (19%) in rev-vdW-DF2, 0.49 eV (21%) in RPBE. Of 8 differences over 0.3 eV between those cases, r²SCAN+rVV10 had the right sign in 8, and was off by 0.63 eV (39%) on average. Most of the references rest on desorption peaks with an assumed prefactor, and are uncertain by about 15%. The largest misses, on diamond, are each for one mechanism. RPBE has no dispersion term, so can put a state that dispersion binds, as it does a large adsorbed molecule, far too high. The methods' agreement is therefore also counted without it."], "members": [{"member": "(001)-2×1, at the two atoms of one dimer (Ge–I and Sn–H)", "r²SCAN+rVV10": 1.9, "HSE06-D3(BJ)": 1.98, "rev-vdW-DF2": 1.54, "RPBE": 1.14}, {"member": "(111)-2×2 with adatoms, at an adatom and the nearest rest atom (Ge–I and Sn–H)", "note": "Its own record lists a doubt.", "r²SCAN+rVV10": 1.33, "HSE06-D3(BJ)": 1.45, "rev-vdW-DF2": 1.01, "RPBE": 0.81}], "agreement": {"margin": 0.03, "all methods but RPBE": {"on_each_member's_sign": {"agree": 2, "disagree": 0}, "on_each_pair's_order": {"agree": 1, "disagree": 0}}, "all methods": {"on_each_member's_sign": {"agree": 2, "disagree": 0}, "on_each_pair's_order": {"agree": 1, "disagree": 0}}, "HSE06-D3(BJ) against r²SCAN+rVV10": {"on_each_member's_sign": {"agree": 2, "disagree": 0}, "on_each_pair's_order": {"agree": 1, "disagree": 0}, "mean_difference": 0.1, "mean_absolute_difference_as_percent_of_the_mean_size": 6.2, "mean_absolute_difference_in_changes_between_members_as_percent_of_their_mean_size": 7.0}, "rev-vdW-DF2 against r²SCAN+rVV10": {"on_each_member's_sign": {"agree": 2, "disagree": 0}, "on_each_pair's_order": {"agree": 1, "disagree": 0}, "mean_difference": -0.34, "mean_absolute_difference_as_percent_of_the_mean_size": 21.1, "mean_absolute_difference_in_changes_between_members_as_percent_of_their_mean_size": 7.0}, "RPBE against r²SCAN+rVV10": {"on_each_member's_sign": {"agree": 2, "disagree": 0}, "on_each_pair's_order": {"agree": 1, "disagree": 0}, "mean_difference": -0.64, "mean_absolute_difference_as_percent_of_the_mean_size": 39.6, "mean_absolute_difference_in_changes_between_members_as_percent_of_their_mean_size": 42.1}}}]}